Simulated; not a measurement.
{"material": "amorphous SiO₂/largely crystalline HfO₂ with an oxide layer of 75% Nd and 25% In", "family": "dipole layers between amorphous silica and largely crystalline hafnia", "design": {"dopant": "In", "codopant": "Nd", "share": 75}, "added_cations_1e14_per_cm2": {"In": 1.81, "Nd": 5.44}, "method": "Learned potentials made this structure. NEP89 quenched the two films, and PET-MAD relaxed them, and then, with every mass set to 25 u, melted the middle of the stack at 5000 K, held it at 3200 K for 4.5 ps, cooled it to 1400 K in 9 ps and then to 100 K, and relaxed it. r²SCAN in our DFT code at 500 eV (PAW, Γ point, dipole correction) then relaxed it for up to 12 steps, towards 0.12 eV/Å. Atoms tagged 0 stayed where the potentials put them, and those tagged 2 moved as one body. The undoped stacks' and crystalline oxides' values were calculated beforehand in our DFT code, with the same PAW files. A threshold shift is the vacuum step of a blank, which is the same stack with a layer of HfO₂, less this stack's. The learned potential is poor for open 4f shells, so it melted La in place of Nd, and only the DFT relaxation tells the two apart. There Nd is trivalent, with its 4f electrons held in the core, so their levels are left out of the gap.", "check_against_measurements": "This method missed its check: for six elements, differences between mean shifts were 0.32 V off, where 0.25 was allowed and predicting no change gives 0.44. That supports a large change's direction, and not its size. The other quantities are unchecked. No measured shift was compared for In. No measured shift was compared for Nd.", "limits": "There is no silicon channel, gate metal or fixed charge, and the layer was put at the interface by hand. The potentials have no explicit long-range electrostatics. PET-MAD's energies favour large dipoles more than r²SCAN's do, so it probably exaggerates differences between layers. The slab's free faces can set its gap. The melt's height is fixed by an assumed volume for each oxide, which the added thickness mostly repeats.", "note": "This is one small glass. Its step scatters from glass to glass by 0.6 to 1.2 V, depending on the layer, so only the mean of many is a prediction. A state's shares are as our DFT code divides it among the atoms, and another division would give other shares.", "caution": "Some of these results are doubtful; see the notes after them.", "zero_of_the_shifts": "The blank only adds HfO₂ to HfO₂, which should shift nothing, yet its vacuum step lies 0.26 ± 0.05 V from that of the stack with no layer, for an unknown cause. So the zero of these shifts is unsure by about that much, and those from the blank were mostly more negative than the measured ones.", "threshold_shift_of_all_cells_V": {"mean": -0.506, "standard_error": 0.07, "cells": 128, "mean_from_the_stack_with_no_layer": -0.242}, "r2SCAN": {"vacuum_step_hafnia_less_silica_eV": -0.685, "slab_gap_eV": 3.575, "highest_filled_state_shares": {"O": 0.95, "Si": 0.0, "Hf": 0.05, "Nd": 0.01, "In": 0.0}, "lowest_empty_state_shares": {"O": 0.54, "Si": 0.02, "Hf": 0.16, "Nd": 0.04, "In": 0.24}, "threshold_shift_V": -0.839, "largest_force_left_eV_per_angstrom": 0.586, "dopants": {"In": {"effective_coordination_number": 4.72, "oxygen_bond_angstrom": 2.129, "share_of_its_oxygens_on_Si": 0.22, "share_of_its_oxygens_on_Hf": 0.78}, "Nd": {"effective_coordination_number": 5.84, "oxygen_bond_angstrom": 2.423, "share_of_its_oxygens_on_Si": 0.47, "share_of_its_oxygens_on_Hf": 0.67}}, "Si_O_Si_bridges": 42, "oxygens_on_one_Si": 12, "O_O_bonds": 0}, "structure_from_the_learned_potentials": {"cell_angstrom": [10.5, 10.5, 29.0], "elements": "O Si Si O O O Si O O O O Si O Si Si O Si Si O O O Si Si O O O O O O O O O Si O O O Si Si O O O Si O O O O Si O Si O Si O O O O Si O O Si Si O O Si Si O O Si O Si O O O Hf O O Hf O O Hf O O O Hf Hf Hf O O Hf O O Hf O O Hf O O O Hf O O O O O O Hf Hf O O O O O O O O O O O Hf Hf O O O O O O Hf Hf O O Hf O O Hf Hf Hf O O O O Hf O Hf Hf Hf Nd In O Nd Nd O O Nd O O O O In O Nd Nd O O O O", "tags": "11011110011110101111101110110111100101000000001100000110011111001001000012212211222112212211122211111112211121121222122111212212221122222111122111111111111111111111", "positions_angstrom": [[9.497, 10.412, 10.594], [1.912, 8.221, 9.246], [0.545, 3.571, 8.67], [0.784, 2.236, 11.971], [10.118, 4.217, 9.886], [5.809, 7.298, 11.837], [3.765, 3.408, 12.816], [4.433, 6.752, 5.083], [5.133, 9.379, 5.579], [7.277, 9.35, 9.301], [4.846, 5.461, 9.317], [8.677, 4.935, 10.243], [6.581, 5.762, 13.741], [8.955, 9.348, 6.719], [3.921, 8.501, 13.873], [5.259, 4.156, 5.138], [9.065, 6.295, 15.607], [7.859, 4.745, 13.369], [0.446, 10.07, 12.666], [3.06, 3.303, 11.343], [3.988, 6.868, 13.664], [8.358, 6.497, 7.973], [3.715, 10.038, 10.961], [2.304, 1.892, 16.676], [1.51, 2.487, 9.368], [4.256, 7.725, 7.52], [8.811, 6.405, 9.535], [0.163, 6.398, 15.961], [6.817, 6.023, 7.896], [4.673, 4.713, 12.508], [9.198, 8.195, 12.026], [5.301, 8.828, 14.663], [6.178, 0.095, 9.193], [9.848, 2.943, 7.695], [9.446, 10.3, 7.933], [3.766, 9.373, 12.468], [4.066, 5.213, 5.517], [1.963, 2.223, 10.905], [5.896, 3.523, 7.549], [5.955, 1.586, 5.623], [10.474, 4.151, 5.406], [6.244, 3.152, 6.003], [1.408, 8.662, 7.756], [2.59, 8.597, 5.515], [10.284, 9.016, 5.794], [8.441, 7.936, 7.293], [5.224, 6.179, 12.777], [8.457, 4.901, 11.851], [6.064, 0.06, 6.237], [7.864, 3.404, 5.816], [1.165, 8.214, 6.223], [2.559, 4.74, 5.069], [1.379, 4.453, 7.572], [7.449, 1.184, 9.355], [2.679, 0.764, 11.123], [1.242, 4.994, 6.02], [0.971, 6.608, 6.052], [2.504, 6.695, 9.124], [10.312, 9.181, 11.474], [8.546, 10.432, 9.285], [5.158, 0.06, 10.436], [7.303, 4.236, 9.663], [9.262, 3.897, 6.481], [3.867, 6.323, 8.31], [3.172, 9.081, 9.798], [5.434, 0.229, 7.737], [4.122, 8.143, 5.922], [0.765, 8.428, 10.371], [6.134, 4.733, 8.61], [9.126, 5.378, 7.123], [7.634, 10.082, 6.08], [3.843, 5.244, 7.116], [4.286, 9.351, 16.595], [5.58, 7.673, 22.114], [5.579, 10.396, 21.921], [8.059, 9.154, 16.853], [9.08, 7.672, 22.113], [7.332, 5.186, 23.876], [8.262, 5.896, 18.754], [6.948, 9.204, 20.007], [9.082, 10.396, 21.921], [0.329, 2.746, 23.926], [9.08, 3.894, 23.502], [9.839, 3.241, 19.398], [6.047, 3.257, 20.066], [3.829, 5.187, 23.876], [9.078, 2.422, 22.113], [4.355, 2.275, 16.879], [3.829, 7.995, 23.928], [7.329, 2.745, 23.931], [9.03, 9.453, 19.887], [0.078, 1.498, 20.247], [7.678, 0.388, 15.741], [9.081, 9.143, 23.504], [0.33, 7.995, 23.927], [0.331, 10.437, 23.878], [4.243, 0.429, 17.908], [2.784, 4.936, 19.118], [8.185, 5.547, 16.739], [0.472, 8.883, 20.023], [7.306, 6.627, 20.384], [3.84, 7.4, 16.683], [1.808, 6.698, 18.488], [0.329, 5.187, 23.876], [2.08, 3.893, 23.502], [5.668, 7.585, 19.662], [3.446, 4.344, 17.237], [7.053, 1.436, 20.357], [7.33, 10.436, 23.878], [4.223, 9.084, 19.758], [6.092, 8.985, 17.504], [9.082, 5.146, 21.918], [4.02, 1.301, 20.35], [2.081, 10.395, 21.921], [5.58, 5.147, 21.92], [5.58, 2.422, 22.115], [8.805, 0.037, 18.285], [5.58, 3.893, 23.503], [7.329, 6.558, 22.402], [2.31, 9.308, 17.868], [7.24, 0.468, 13.049], [10.041, 5.221, 19.232], [2.08, 2.421, 22.113], [5.62, 3.214, 15.631], [3.83, 2.746, 23.929], [3.83, 1.306, 22.404], [6.169, 1.636, 14.368], [7.33, 7.994, 23.93], [2.079, 5.146, 21.919], [2.08, 9.142, 23.503], [9.062, 5.304, 14.302], [5.719, 2.279, 18.385], [0.329, 6.557, 22.401], [5.581, 9.143, 23.504], [0.328, 1.307, 22.403], [2.08, 7.673, 22.111], [3.83, 10.437, 23.879], [3.768, 6.659, 20.235], [1.462, 3.467, 19.042], [2.33, 8.195, 19.656], [4.258, 4.004, 19.89], [7.329, 1.307, 22.404], [3.829, 6.558, 22.402], [5.54, 0.241, 19.548], [2.061, 1.065, 19.13], [9.613, 1.022, 16.401], [4.719, 2.106, 13.046], [1.207, 3.781, 16.117], [9.242, 1.618, 12.633], [7.823, 3.952, 19.437], [8.255, 7.708, 15.339], [2.042, 0.852, 13.983], [10.177, 9.48, 16.247], [9.913, 2.74, 17.488], [6.04, 6.175, 18.291], [7.577, 3.175, 13.625], [1.192, 8.046, 16.67], [8.745, 7.918, 18.407], [7.305, 8.636, 13.105], [5.278, 5.722, 16.241], [4.623, 0.768, 15.436], [2.741, 9.074, 14.869], [0.06, 1.86, 14.72], [2.699, 3.381, 14.054]]}, "structure_after_r2SCAN": {"cell_angstrom": [10.5, 10.5, 29.0], "elements": "O Si Si O O O Si O O O O Si O Si Si O Si Si O O O Si Si O O O O O O O O O Si O O O Si Si O O O Si O O O O Si O Si O Si O O O O Si O O Si Si O O Si Si O O Si O Si O O O Hf O O Hf O O Hf O O O Hf Hf Hf O O Hf O O Hf O O Hf O O O Hf O O O O O O Hf Hf O O O O O O O O O O O Hf Hf O O O O O O Hf Hf O O Hf O O Hf Hf Hf O O O O Hf O Hf Hf Hf Nd In O Nd Nd O O Nd O O O O In O Nd Nd O O O O", "tags": "11011110011110101111101110110111100101000000001100000110011111001001000012212211222112212211122211111112211121121222122111212212221122222111122111111111111111111111", "positions_angstrom": [[9.613, 10.57, 10.568], [2.0, 8.295, 9.221], [0.545, 3.571, 8.67], [0.833, 2.342, 11.894], [10.153, 4.258, 9.857], [5.848, 7.383, 11.664], [3.922, 3.548, 12.452], [4.433, 6.752, 5.083], [5.133, 9.379, 5.579], [7.338, 9.445, 9.434], [4.849, 5.46, 9.308], [8.727, 4.998, 10.165], [6.702, 5.841, 13.604], [8.955, 9.348, 6.719], [4.141, 8.637, 13.746], [5.259, 4.156, 5.138], [9.28, 6.739, 15.184], [8.032, 4.892, 13.214], [0.602, 10.178, 12.634], [3.045, 3.468, 11.081], [4.238, 6.996, 13.694], [8.358, 6.497, 7.973], [3.766, 10.148, 10.871], [2.492, 2.249, 16.254], [1.479, 2.43, 9.291], [4.256, 7.725, 7.52], [8.867, 6.472, 9.491], [0.36, 6.832, 15.551], [6.817, 6.023, 7.896], [4.69, 4.943, 12.217], [9.321, 8.314, 11.895], [5.559, 9.089, 14.397], [6.233, 0.178, 9.171], [9.848, 2.943, 7.695], [9.446, 10.3, 7.933], [3.846, 9.408, 12.328], [4.066, 5.213, 5.517], [1.988, 2.292, 10.823], [5.896, 3.523, 7.549], [5.955, 1.586, 5.623], [10.474, 4.151, 5.406], [6.244, 3.152, 6.003], [1.408, 8.662, 7.756], [2.59, 8.597, 5.515], [10.284, 9.016, 5.794], [8.441, 7.936, 7.293], [5.346, 6.289, 12.674], [8.527, 5.188, 11.724], [6.064, 0.06, 6.237], [7.864, 3.404, 5.816], [1.165, 8.214, 6.223], [2.559, 4.74, 5.069], [1.379, 4.453, 7.572], [7.497, 1.272, 9.202], [2.754, 0.871, 11.102], [1.242, 4.994, 6.02], [0.971, 6.608, 6.052], [2.541, 6.746, 9.15], [10.453, 9.316, 11.44], [8.606, 10.539, 9.297], [5.206, 0.202, 10.393], [7.35, 4.268, 9.63], [9.262, 3.897, 6.481], [3.867, 6.323, 8.31], [3.26, 9.204, 9.679], [5.434, 0.229, 7.737], [4.122, 8.143, 5.922], [0.906, 8.561, 10.364], [6.134, 4.733, 8.61], [9.126, 5.378, 7.123], [7.634, 10.082, 6.08], [3.843, 5.244, 7.116], [4.687, 9.816, 16.333], [5.924, 8.447, 21.439], [5.923, 11.17, 21.245], [8.465, 9.67, 16.26], [9.423, 8.446, 21.437], [7.675, 5.96, 23.2], [8.717, 6.459, 18.344], [7.32, 9.849, 19.52], [9.426, 11.17, 21.246], [0.673, 3.52, 23.25], [9.424, 4.667, 22.827], [10.223, 3.9, 18.948], [6.244, 4.217, 19.309], [4.173, 5.961, 23.2], [9.422, 3.196, 21.437], [4.51, 2.797, 16.209], [4.173, 8.769, 23.252], [7.673, 3.519, 23.255], [9.358, 9.945, 19.362], [0.458, 2.115, 19.627], [8.056, 0.92, 15.181], [9.425, 9.916, 22.829], [0.674, 8.769, 23.252], [0.674, 11.211, 23.202], [4.929, 1.126, 17.323], [2.976, 5.548, 18.536], [8.306, 6.173, 16.361], [0.858, 9.534, 19.411], [7.721, 7.486, 19.705], [4.873, 7.879, 17.009], [2.124, 7.386, 17.843], [0.672, 5.961, 23.2], [2.424, 4.666, 22.827], [5.938, 8.172, 18.81], [3.611, 4.884, 16.618], [7.28, 2.293, 19.607], [7.673, 11.209, 23.202], [4.59, 9.741, 19.14], [6.629, 9.598, 17.124], [9.425, 5.92, 21.243], [4.382, 2.002, 19.674], [2.424, 11.169, 21.245], [5.924, 5.921, 21.244], [5.924, 3.196, 21.44], [9.075, 0.609, 17.812], [5.924, 4.667, 22.827], [7.673, 7.332, 21.726], [2.745, 9.96, 17.296], [7.36, 0.561, 12.635], [10.553, 5.892, 18.813], [2.424, 3.195, 21.437], [5.739, 3.55, 14.876], [4.174, 3.52, 23.253], [4.173, 2.08, 21.728], [6.298, 1.854, 13.796], [7.674, 8.768, 23.254], [2.423, 5.92, 21.244], [2.424, 9.916, 22.828], [9.228, 5.535, 14.102], [5.874, 3.63, 17.485], [0.673, 7.331, 21.726], [5.924, 9.917, 22.829], [0.672, 2.081, 21.727], [2.423, 8.447, 21.436], [4.174, 11.21, 23.203], [4.092, 7.323, 19.592], [1.778, 3.984, 18.348], [2.73, 8.838, 19.052], [4.3, 4.641, 19.513], [7.673, 2.081, 21.728], [4.173, 7.332, 21.726], [5.991, 0.858, 19.088], [2.44, 1.657, 18.614], [9.745, 1.746, 16.18], [5.011, 2.351, 12.407], [1.432, 4.245, 15.651], [9.44, 1.568, 12.738], [8.304, 4.592, 19.036], [8.552, 8.168, 14.801], [2.152, 1.075, 14.0], [10.529, 10.162, 15.734], [10.053, 3.578, 16.995], [6.41, 6.18, 18.198], [7.874, 3.297, 13.346], [1.268, 8.613, 16.308], [9.271, 8.486, 17.766], [7.349, 8.795, 12.645], [5.75, 5.803, 16.087], [4.679, 1.063, 14.855], [3.025, 9.157, 14.828], [0.291, 2.362, 14.516], [2.98, 3.402, 13.779]]}, "notes_on_the_results": {"known_limit": "Where our DFT code holds a lanthanide's 4f shell in the core, it uses pslibrary's PAW files with an added f projector. That projector was set by agreement with VASP, so a repeat in VASP isn't wholly independent. "}, "run_times": ["melt and quench of 2 cells with the learned potential PET-MAD, 64 runs (164 atoms): 2,383 to 6,488 s each on 4 vCPUs (AMD EPYC, Intel Xeon).", "r²SCAN relaxation in our DFT code, 128 runs (164 atoms): 178 to 1,226 s each on 16 vCPUs (AMD EPYC, Intel Xeon).", "HSE06 single point in our DFT code, 4 runs (164 atoms): 500 to 1,017 s each on 16 vCPUs (AMD EPYC, Intel Xeon)."]}